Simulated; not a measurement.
{"formula": "KF·2H2O", "space_group": "Pmc2_1", "property": "second-order optical susceptibility", "method": {"name": "r²SCAN perturbation theory to third order, for the electrons at low frequency with the ions held, on the structure from r²SCAN+rVV10", "program": "The DFT code, with our own scripts for the figures over directions", "known_error": "In our tests on 17 crystals with gaps over 1.5 eV in r²SCAN, a main entry was typically 15% from the one measured with infrared light and at worst 3 times it, in NaNO₂, and small entries were far rougher."}, "notes": ["The response has local fields but no excitons, and keeps r²SCAN's own gap, which is about 6.0 eV on its k-mesh, though a mesh can miss the band edges.", "d is half of χ⁽²⁾, in Voigt's notation with x, y and z along a, b and c. Symmetry, and Kleinman's at low frequency, gives the entries that aren't listed, and all change sign in the inverted crystal.", "A powder's d is Kurtz and Perry's root mean square over orientations, which ignores phase matching. The largest d is a size, without its sign.", "Miller's ratio is the powder's d over the cube of the mean linear susceptibility.", "The groups that contain hydrogen are held in one orientation here. In a real crystal such groups often turn or are disordered, which can average their share of the effect away.", "A direction in square brackets is a lattice vector's.", "The remaining notes are on the crystal's structure and ground state.", "The gap in r²SCAN+rVV10 is typically 20 to 30% too narrow, by our tests."], "structure": {"cell": {"a": 4.054, "b": 5.099, "c": 8.654}, "sites": [["K", "2a", 0, 0.1093, 0], ["O", "2a", 0, 0.3009, 0.2903], ["O", "2b", 0.5, 0.2068, 0.6048], ["H", "2b", 0.5, 0.2739, 0.7106], ["H", "2b", 0.5, 0.3621, 0.5386], ["H", "4c", 0.1906, 0.4054, 0.3228], ["F", "2b", 0.5, 0.4028, 0.893]], "relaxed_in": "r²SCAN+rVV10", "starting_structure": "a calculated one from the Materials Project"}, "values": {"powder_d_pm_per_V": 0.14, "largest_d_with_pump_and_harmonic_polarised_alike_pm_per_V": 0.23, "light_polarised_for_that_d": "along [101]", "d_pm_per_V": {"d33": 0.23, "d31": 0.13, "d32": -0.03}, "refractive_indices_for_light_polarised": {"along a": 1.381, "along b": 1.374, "along c": 1.387}, "miller_ratio_pm_per_V": 0.186}, "measured": ["Measured: refractive index 1.352 (at 589 nm)."], "ground_state": {"method": "r²SCAN+rVV10", "program": "dft", "energy_above_hull_meV_per_atom": 0, "magnetic_order": "none"}, "run_times": {"this_property": ["r²SCAN DFPT Raman tensors and χ⁽²⁾ with their ground state (16 atoms, 24 k-points, 72-point k-mesh for the density and further k-points of its own for the field's response): 20 s on 16 vCPUs (AMD EPYC)."]}}